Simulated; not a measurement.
{"formula": "AlI3", "space_group": "P2_1/c", "property": "relaxed structure and ground state", "method": {"name": "PBE+D3", "program": "dft", "in_general": "The crystal is relaxed with density functional theory in a plane-wave PAW code, using PBE+D3, with spin. That is PBE, a GGA functional, with the D3(BJ) correction for dispersion forces. DFT starts from a learned potential's guess (PET-MAD or PET-OMat) where that lies near the starting structure, and from the starting structure too where the guess goes far. A few collinear magnetic orders are tried wherever a moment survives, and the relaxation keeps the starting symmetry unless such an order lowers it. All this is at 0 K, for perfectly ordered crystals, without zero-point energy, spin–orbit coupling or a Hubbard U.", "caveats": ["Spin–orbit coupling, which is left out, may narrow this gap. In our tests on 207 iodides, pooled over methods from PBE and r²SCAN to hybrids and G₀W₀, it took 0.2 eV off the gap in the median, and up to 0.5."]}, "values": {"volume_Å3_per_atom": 40.41, "density_g_per_cm3": 4.19, "formation_energy_eV_per_atom": -0.601, "band_gap_eV": 2.96, "least_direct_gap_eV": 2.98, "magnetic_order": "none"}, "structure": {"cell": {"a": 9.547, "b": 6.011, "c": 11.838, "beta": 107.9}, "sites": [["Al", "4e", 0.1951, 0.0013, 0.0483], ["I", "4e", 0.0006, 0.733, 0.3805], ["I", "4e", 0.3295, 0.245, 0.4512], ["I", "4e", 0.3316, 0.7511, 0.7119]], "relaxed_in": "PBE+D3", "starting_structure": "a measured one from the Crystallography Open Database", "before_relaxation": {"space_group": "P2_1/c", "cell": {"a": 9.591, "b": 6.069, "c": 11.902, "beta": 108.05}, "sites": [["Al", "4e", 0.1947, 0.0019, 0.0485], ["I", "4e", 0.0008, 0.7312, 0.3833], ["I", "4e", 0.3274, 0.2495, 0.4538], ["I", "4e", 0.3295, 0.7448, 0.7094]]}}, "measured": ["Measured at an unlisted temperature: a = 9.591 Å, b = 6.069 Å, c = 11.902 Å and β = 108.05° (Zeitschrift für Kristallographie 219, 88, 2004; COD 8104000). The relaxed volume is 1.9% smaller. In the measured cell, the relaxed fractional coordinates put every atom within 0.05 Å of its measured place."], "notes_on_the_results": {"notes": ["Relaxed AlI₃: space group P2_1/c, 16 atoms in the primitive cell, 40.41 Å³ per atom, 4.19 g/cm³", "Neighbours: Al has 4 I (2 at 2.49 and 2 at 2.67 Å) [AlI₄ tetrahedron, angles 97 to 121°]. I1 has 2 Al at 2.67 Å (83° apart). I2 has 1 Al at 2.49 Å. I3 has 1 Al at 2.49 Å. The shortest Al–Al distance is 3.54 Å.", "The strongest bonds, judged by their lengths, form separate Al₂I₆ groups, and the shortest contact between those is I–I at 4.12 Å.", "Formation energy: −0.601 eV per atom, from fcc Al (space group Fm-3m) and solid I₂ (space group Cmce).", "Magnetism: no moments survive from a start with parallel spins.", "Band gap (PBE+D3): 2.96 eV, indirect, from a point near k = (0.34, 0.37, 0.3) to Γ. The least direct gap is 2.98 eV, at Γ. Spin–orbit coupling, which is left out, may narrow this gap. In our tests on 207 iodides, pooled over methods from PBE and r²SCAN to hybrids and G₀W₀, it took 0.2 eV off the gap in the median, and up to 0.5. Here k is in the reciprocal axes of the conventional cell."]}, "run_times": {"this_calculation": ["PBE+D3 single point (16 atoms, 18 k-points, spin-polarised): 15 s on 4 vCPUs (AMD EPYC).", "PBE+D3 relaxation (16 atoms, 18 k-points, 7 steps): 25 s on 4 vCPUs (AMD EPYC).", "PBE+D3 relaxation (16 atoms, 60 k-points, 2 steps): 9 s on 16 vCPUs (AMD EPYC).", "PBE+D3 single point with band energies (16 atoms, 18 k-points, bands at 56 k-points): 9 s on 16 vCPUs (AMD EPYC).", "PBE+D3 single point with band energies, 2 runs (16 atoms, 18 k-points): 15 s (bands at 15 k-points) and 21 s (bands at 31 k-points) on 4 vCPUs (AMD EPYC).", "s-dftd3, D3 dispersion energies at several volumes (16 atoms): 1 s on 4 vCPUs (AMD EPYC).", "Together these used 9.9 vCPU-minutes."]}}